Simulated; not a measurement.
{"formula": "VPt9Al2", "space_group": "P4/mmm", "property": "magnetic ground state among collinear orders", "method": {"name": "r²SCAN", "program": "dft", "known_error": "On metals of V to Ni other than oxides and halides in our tests, it told rightly whether a magnet has a net moment or is an antiferromagnet in 82 of 96, made strong magnets' net moments 14% too large on average, and gave moments to 13 of 22 that have no magnetic order. Its competing phases and elements may have used any of our builds. Put on one zero, their energies agreed within 0.13 meV per atom in nine of ten, but about one magnetic run in fifty ended in another state."}, "notes": ["The moments are spins alone, and a site's is that within a sphere whose radius is about 0.4 of its atom's shortest bond.", "A label such as Pt1 counts that element's sites, in the structure's order.", "The values with spin–orbit coupling rest on a further run, with no atom moved and the spins started along c. All the others leave it out.", "The polarisation is averaged over about 0.1 eV.", "Moments that are too large can reverse the polarisation's sign, as they do in iron.", "In our tests r²SCAN made most magnetic metals' net moments too large, a few by over half. A weak moment can be several times too large, and even a large one may not be real."], "caution": "Some of these results are doubtful; see the notes after them.", "structure": {"cell": {"a": 3.89, "c": 11.676}, "sites": [["V", "1a", 0, 0, 0], ["Pt", "1c", 0.5, 0.5, 0], ["Pt", "2e", 0, 0.5, 0.5], ["Pt", "2h", 0.5, 0.5, 0.3328], ["Pt", "4i", 0, 0.5, 0.1649], ["Al", "2g", 0, 0, 0.3364]], "relaxed_in": "r²SCAN", "starting_structure": "a calculated one, made by putting other elements into a structure from the Materials Project or the Crystallography Open Database and relaxing it with the learned potential PET-OMat"}, "values": {"magnetic_order": "ferromagnetic", "kind_of_order_is_decided_in_this_method": false, "net_moment_μB_per_formula_unit": 0.94, "magnetisation_T": 0.062, "site_moments_μB": {"V": 1.32, "Pt1": -0.07, "Pt2": -0.03, "Pt3": -0.05, "Pt4": -0.05}, "spin_polarisation_at_fermi_level_percent": 15, "with_spin_orbit": {"sizes_of_spin_moments_μB": {"V": 1.3}, "net_spin_moment_μB_per_formula_unit": 0.81}, "without_it_on_the_same_k_points": {"sizes_of_spin_moments_μB": {"V": 1.29}, "net_spin_moment_μB_per_formula_unit": 0.74}, "list_of_orders": [{"order": "parallel spins", "energy_meV_per_magnetic_atom": 0}, {"order": "spins opposed in none of the V–V pairs at 3.89 Å and all at 11.69 Å", "energy_meV_per_magnetic_atom": 2.0}, {"order": "spins opposed in 1/4 of the V–V pairs at 3.89 Å and none at 11.69 Å", "energy_meV_per_magnetic_atom": 13.4}, {"order": "spins opposed in all of the V–V pairs at 3.89 Å and none at 11.69 Å", "energy_meV_per_magnetic_atom": 50}]}, "ground_state": {"method": "r²SCAN", "program": "dft", "energy_above_hull_meV_per_atom": 0}, "notes_on_the_results": {"notes": ["By their coarse meshes of k-points, the list's energies can be several meV off.", "The magnetic order is undecided, since the lowest states are too close to rank with confidence. One of them has opposed spins and no net moment, and the values are for another.", "No state is clearly lower than this one, of those found from eight collinear starts. The list's distances and energies, per V, are from rougher runs with fewer k-points, on the structure relaxed from parallel spins. With the two compared states relaxed and with the full k-points, the best other state lies 0.1 meV per V lower. That is so slight that parallel spins are shown by convention. The list leaves out further states, from +51 up.", "By our own fit to the orders' energies, the couplings compete. So a non-collinear order, which this search leaves out, may be lower."]}}